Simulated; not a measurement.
{"formula": "BaHf2F11", "space_group": "Ibam", "property": "surface energy and work function", "of": {"face": "(0 0 1)", "terminations": ["half a plane of F, with 2 F at 0.08 Å and Hf2F3 at 1.50 Å beneath it as cut", "half a plane of F, with Ba at 1.54 Å beneath it as cut"]}, "method": {"name": "r²SCAN on a slab", "program": "dft", "known_error": "In our r²SCAN tests on four faces of Fe and Ni, work functions were 0.25 to 1.0 eV too low, and Fe's mean surface energy matched measurement; other magnets' are untested."}, "notes": ["The slab was started in the crystal's magnetic order, and no other was tried at the face.", "The surface stress is rough: in our test on one face of a metal, it went from 0.8 to 1.9 N/m with the mesh and the thickness.", "The cut leaves half of one plane on each side, and a face that ends in a whole plane can have very different values.", "The cut breaks 7.4 Ba–F (2.66 Å) and 2.5 Hf–F (2.01 Å) bonds per nm², for the two new faces together.", "The slab's two sides differ, so its energy and stress are their means, and any pair of numbers is in the order of the terminations.", "The slab is bare and stoichiometric. A learned potential (PET-OMat) chose its cut and starting positions, from which r²SCAN relaxed it, with its middle held. A reconstruction may have been missed, and no other thickness was tried.", "The values leave out spin–orbit coupling.", "The remaining notes are on the crystal's structure and ground state.", "r²SCAN can give a metal moments that are too large, or that the real one lacks, and can choose the wrong order."], "caution": "Some of these results are doubtful; see the notes after them.", "values": {"mean_surface_energy_J_per_m2": 0.27, "work_function_eV": [10.62, 8.19], "mean_tensile_surface_stress_averaged_over_directions_N_per_m": 0.3, "outer_atoms_move_out_from_slab_middle_A": [{"F": 0.36}, {"F": 0.61}]}, "structure": {"cell": {"a": 7.806, "b": 10.411, "c": 12.194}, "sites": [["Ba", "4a", 0, 0, 0.25], ["Hf", "8j", 0.1269, 0.3214, 0], ["F", "4d", 0.5, 0, 0], ["F", "8j", 0.1351, 0.718, 0], ["F", "16k", 0.1002, 0.1945, 0.1234], ["F", "16k", 0.2471, 0.0813, 0.3833]], "relaxed_in": "r²SCAN", "starting_structure": "a calculated one from the Alexandria database", "slab": {"atoms": 56, "thickness_A": 12.2, "surface_cell": {"a": 7.81, "b": 10.41, "gamma": 90.0}}}, "ground_state": {"method": "r²SCAN", "program": "dft", "energy_above_hull_meV_per_atom": 106, "magnetic_order": "ferromagnetic", "kind_of_order_is_decided_in_this_method": false}, "notes_on_the_results": {"notes": ["The work function lies outside the usual range, so it may be wrong.", "Relaxing moves F atoms by up to 1.6 Å, so the values are of a face that has rearranged, and may no longer end as it was cut.", "Relaxed in a learned potential, the crystal itself gains a little by distorting, which may have lowered this surface energy by up to 0.03 J/m².", "The atoms of so soft a crystal can stay where the learned potential left them, with forces under the limit, so the outer atoms' moves are unsure.", "The remaining notes are on the crystal's structure and ground state.", "The magnetic order is undecided, since a rougher run with opposed spins, which are slight within the atomic spheres, ended near or below parallel spins and wasn't followed up.", "The ground state's Fermi level lies about 0.1 eV below a gap of about 7.5 eV, with 2 holes between them for every 28 atoms. The crystal's carriers and moments are those of holes in its anions' p bands. A functional without exact exchange spreads such holes too far, and so can a hybrid on the same symmetric structure. A real crystal would probably trap them, on single anions or in bonds between two, and not be a magnetic metal."]}, "run_times": {"this_property": ["The learned potential PET-OMat, first guess at the structure, which DFT may not use (28 atoms): 10 s on 4 vCPUs (AMD EPYC).", "The learned potential PET-OMat, screening and relaxations of candidate slabs, 6 runs: from 14 s (at most 96 atoms) to 16 min (at most 96 atoms, 11 faces) on 16 vCPUs, summing to 39 min.", "r²SCAN relaxation in a fixed cell, 4 runs (spin-polarised, cell with vacuum): from 3.0 min (56 atoms, 15 k-points, 22 steps) to 39 min (112 atoms, 9 k-points, 12 steps) on 16 vCPUs, summing to 81 min.", "r²SCAN single point, 7 runs (spin-polarised): from 2.3 min (28 atoms, 462 k-points) to 36 min (112 atoms, 20 k-points, cell with vacuum) on 16 vCPUs, summing to 72 min.", "r²SCAN single point with band energies (56 atoms, 35 k-points, bands at 14 k-points, spin-polarised, cell with vacuum): 4.6 min on 16 vCPUs (Intel Xeon).", "Together these used 53 vCPU-hours.", "These runs were for 4 cuts of its faces together."]}}